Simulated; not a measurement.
{"formula": "Sr2Pd5Zn5", "space_group": "Pmmm", "property": "relaxed structure and formation energy", "method": {"name": "r²SCAN", "program": "dft", "known_error": "On alloys and other crystals with few anions or none in our tests, it missed measured formation enthalpies by 0.05 eV per atom and volumes by 1.5% on average. Its competing phases and elements may have used any of our builds. Put on one zero, their energies agreed within 0.13 meV per atom in nine of ten, but about one magnetic run in fifty ended in another state."}, "notes": ["A learned potential took the relaxation's first steps, and DFT finished it. No distortion of lower symmetry was looked for, except any that an order of spins or orbitals brings, so the crystal may be unstable against one.", "The hull is built from a list of measured and predicted phases of these elements, in the same method. Most of those were relaxed by a learned potential and then loosely by DFT, which in a few left the potential's cell as it was.", "In our tests the cohesive energies of 22 transition metals missed by 0.4 eV per atom on average, and a compound carries its elements' errors in proportion.", "The states at the Fermi level are averaged over about 0.1 eV.", "A label such as Sr1 counts that element's sites, in the structure's order.", "The formation energy is relative to fcc Sr (ferromagnetic in r²SCAN, unlike the real metal; the moments lower that metal by about 8 meV per Sr atom), fcc Pd (ferromagnetic in r²SCAN, unlike the real metal; the moments lower that metal by about 10 meV per Pd atom) and hcp Zn.", "Our list of phases has no other structure of this formula, so none was compared."], "values": {"formation_energy_eV_per_atom": -0.592, "energy_above_hull_meV_per_atom": 27, "cohesive_energy_eV_per_atom": 3.21, "band_gap_eV": 0.0, "states_at_fermi_level_per_eV_per_atom": 0.31, "unenhanced_sommerfeld_coefficient_mJ_per_K2_per_mol_of_atoms": 0.73, "density_g_per_cm3": 7.83, "volume_Å3_per_atom": 18.28, "magnetic_order": "none", "dimensions_of_bonding": 3, "is_polar": false, "nearest_neighbours_Å": {"Pd–Zn": 2.57, "Sr–Pd": 3.04}, "neighbours": {"Sr1": "6 Pd (2 at 3.04 and 4 at 3.15 Å) and 12 Zn (4 at 3.43 and 8 at 3.50 Å)", "Sr2": "10 Pd (2 at 3.22, 4 at 3.24 and 4 at 3.43 Å) and 8 Zn at 3.44 Å", "Pd1": "4 Zn at 2.73 Å, 4 Pd at 2.75 Å and 4 Sr at 3.43 Å [distorted icosahedron]", "Pd2": "4 Zn at 2.57 Å, 4 Pd (2 at 2.75 and 2 at 3.07 Å) and 3 Sr (1 at 3.04 and 2 at 3.24 Å)", "Pd3": "6 Zn at 2.64 Å, 3 Pd (2 at 3.07 and 1 at 3.20 Å) and 3 Sr (2 at 3.15 and 1 at 3.22 Å)", "Zn1": "4 Pd at 2.64 Å, 4 Zn at 2.80 Å and 4 Sr at 3.43 Å [distorted icosahedron]", "Zn2": "5 Pd (2 at 2.57, 2 at 2.64 and 1 at 2.73 Å), 3 Zn (2 at 2.71 and 1 at 2.80 Å) and 4 Sr (2 at 3.44 and 2 at 3.50 Å) [icosahedron]"}, "lowest_mixture_of_other_formulas": [{"formula": "SrPd3Zn2", "space_group": "P6/mmm", "share_of_atoms": 0.5, "formation_energy_eV_per_atom": -0.676, "structure_is_from": "Alexandria"}, {"formula": "SrPd2Zn3", "space_group": "P6/mmm", "share_of_atoms": 0.5, "formation_energy_eV_per_atom": -0.561, "structure_is_by_analogy": true}], "energy_above_that_mixture_meV_per_atom": 27}, "structure": {"cell": {"a": 4.196, "b": 5.424, "c": 9.637}, "sites": [["Sr", "1a", 0, 0, 0], ["Sr", "1g", 0, 0.5, 0.5], ["Pd", "1d", 0.5, 0, 0.5], ["Pd", "2q", 0, 0, 0.3152], ["Pd", "2r", 0, 0.5, 0.1661], ["Zn", "1f", 0.5, 0.5, 0], ["Zn", "4v", 0.5, 0.25, 0.2541]], "relaxed_in": "r²SCAN", "before_relaxation": {"source": "a calculated one from the Alexandria database", "space_group": "Pmmm", "cell": {"a": 4.261, "b": 5.477, "c": 9.698}, "sites": [["Sr", "1a", 0, 0, 0], ["Sr", "1g", 0, 0.5, 0.5], ["Pd", "1d", 0.5, 0, 0.5], ["Pd", "2q", 0, 0, 0.3167], ["Pd", "2r", 0, 0.5, 0.1663], ["Zn", "1f", 0.5, 0.5, 0], ["Zn", "4v", 0.5, 0.2493, 0.2538]]}}, "notes_on_the_results": {"notes": ["The relaxed crystal is itself among the listed phases, one from Alexandria.", "No lower state came from starting with parallel spins."]}, "run_times": {"relaxation_and_ground_state": ["The learned potential PET-MAD, first guess at the structure, which DFT may not use (12 atoms): 14 s on 4 vCPUs (AMD EPYC).", "r²SCAN single point, 5 runs (12 atoms): from 13 s (150 k-points, light settings) to 30 s (392 k-points) on 4 vCPUs (AMD EPYC), summing to 1.8 min.", "r²SCAN relaxation, 2 runs (12 atoms, 4 steps): 7 s (168 k-points) and 18 s (392 k-points) on 16 vCPUs (AMD EPYC).", "r²SCAN single point with band energies (12 atoms, 210 k-points, bands at 197 k-points): 14 s on 16 vCPUs (AMD EPYC).", "Together these used 18 vCPU-minutes."]}}